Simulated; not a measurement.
{"formula": "BaZn3ScGaO7", "space_group": "P6_3mc", "property": "electric field gradients and quadrupole couplings", "method": {"name": "r²SCAN", "program": "dft", "known_error": "In our tests on 74 crystals, 83 quadrupole couplings of various elements lay typically 10% from the measured ones, and within 25% four times in five, though small ones can be far off."}, "notes": ["The gradients are for atoms at rest. Vzz is the tensor's principal value of largest size. A coupling is the size of eQVzz/h, for the isotope's tabulated quadrupole moment Q (Stone, IAEA, INDC(NDS)-0833, 2021). A site's number counts its element's sites in the structure's order.", "The remaining notes are on the crystal's structure and ground state.", "The gap in r²SCAN is typically 20 to 30% too narrow, by our tests."], "caution": "Some of these results are doubtful; see the notes after them.", "structure": {"cell": {"a": 6.202, "c": 10.072}, "sites": [["Ba", "2b", "1/3", "2/3", 0], ["Zn", "6c", 0.1729, 0.8271, 0.3213], ["Sc", "2b", "1/3", "2/3", 0.6409], ["Ga", "2a", 0, 0, 0.0724], ["O", "2a", 0, 0, 0.2562], ["O", "6c", 0.1643, 0.8357, 0.5163], ["O", "6c", 0.4914, 0.5086, 0.7579]], "relaxed_in": "r²SCAN", "starting_structure": "a calculated one from the Materials Project"}, "values": {"sites": {"Ba": {"Vzz_1e21_V_per_m2": -1.7, "asymmetry": 0.0, "isotope": "137Ba", "quadrupole_coupling_size_MHz": 9.7, "highest_NQR_line_MHz": 4.85}, "Zn": {"Vzz_1e21_V_per_m2": -3.67, "asymmetry": 0.84, "isotope": "67Zn", "quadrupole_coupling_size_MHz": 10.8, "highest_NQR_line_MHz": 2.94}, "Sc": {"Vzz_1e21_V_per_m2": 0.79, "asymmetry": 0.0, "isotope": "45Sc", "quadrupole_coupling_size_MHz": 4.18, "highest_NQR_line_MHz": 0.896}, "Ga": {"Vzz_1e21_V_per_m2": 1.93, "asymmetry": 0.0, "Vzz_axis": "along c (towards a neighbouring O)", "isotope": "69Ga", "quadrupole_coupling_size_MHz": 7.99, "highest_NQR_line_MHz": 4.0}, "O1": {"Vzz_1e21_V_per_m2": 3.21, "asymmetry": 0.0, "isotope": "17O", "quadrupole_coupling_size_MHz": 1.99, "highest_NQR_line_MHz": 0.597}, "O2": {"Vzz_1e21_V_per_m2": 4.91, "asymmetry": 0.82, "isotope": "17O", "quadrupole_coupling_size_MHz": 3.04, "highest_NQR_line_MHz": 0.827}, "O3": {"Vzz_1e21_V_per_m2": -3.28, "asymmetry": 0.13, "isotope": "17O", "quadrupole_coupling_size_MHz": 2.03, "highest_NQR_line_MHz": 0.606}}}, "ground_state": {"method": "r²SCAN", "program": "dft", "energy_above_hull_meV_per_atom": 0, "magnetic_order": "none"}, "notes_on_the_results": {"notes": ["By Löwdin's projections, Ga's p orbital along the axis of Vzz holds 0.46 electrons, and the two across it 0.47 each on average. These counts move charge from anions to cations, so they compare only between sites with like neighbours, and to about 0.03 electron. So small an imbalance says little about the gradient.", "Where the asymmetry is near 1, Vzz's sign and axis say little."]}, "run_times": {"this_property": ["r²SCAN single point with electric field gradients (26 atoms, 144 k-points): 22 s on 4 vCPUs (AMD EPYC).", "r²SCAN single point (26 atoms, 144 k-points): 77 s on 4 vCPUs (AMD EPYC).", "Together these used 6.6 vCPU-minutes."]}}